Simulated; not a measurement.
{"formula": "Zr5Sn3N", "space_group": "P6_3/mcm", "property": "surface energy and work function", "of": {"face": "(1 0 -1 1)", "termination": "half a plane of ZrSn, with ZrSn at 0.40 Å and Zr at 1.00 Å beneath it as cut"}, "method": {"name": "r²SCAN on a slab", "program": "dft", "known_error": "In our r²SCAN tests, work functions were 0.2 eV too low on average and up to 0.7 (37 faces of 16 crystals), and five elements' mean surface energies within 21% of measurement; compounds' are untested."}, "notes": ["The surface stress is rough: in our test on one face of a metal, it went from 0.8 to 1.9 N/m with the mesh and the thickness.", "The cut leaves half of one plane on each side, and a face that ends in a whole plane can have very different values.", "The cut breaks 22.8 Zr–Sn (2.95 to 3.29 Å), 22.8 Zr–Zr (2.89 to 3.69 Å), 3.8 Sn–Sn (3.30 Å) and 3.8 Zr–N (2.36 Å) bonds per nm², for the two new faces together.", "The slab is bare and stoichiometric. A learned potential (PET-OMat) chose its cut and starting positions, from which r²SCAN relaxed it. A reconstruction may have been missed, and no other thickness was tried.", "The values leave out spin–orbit coupling."], "values": {"surface_energy_J_per_m2": 1.64, "work_function_eV": 3.65, "tensile_surface_stress_averaged_over_directions_N_per_m": 1.2, "outer_atoms_move_out_from_slab_middle_A": {"Sn": 0.12, "Zr": -0.47}}, "structure": {"cell": {"a": 8.451, "c": 5.781}, "sites": [["Zr", "4d", "1/3", "2/3", 0], ["Zr", "6g", 0.2205, 0, 0.25], ["Sn", "6g", 0.5946, 0, 0.25], ["N", "2b", 0, 0, 0]], "relaxed_in": "r²SCAN", "starting_structure": "a calculated one from the Materials Project", "slab": {"atoms": 108, "thickness_A": 13.6, "surface_cell": {"a": 8.45, "b": 18.65, "gamma": 90.0}}}, "ground_state": {"method": "r²SCAN", "program": "dft", "energy_above_hull_meV_per_atom": 0, "magnetic_order": "none"}, "notes_on_the_results": {"notes": ["Another cut of this face gives 1.58 J/m², as the mean of its two sides.", "Another cut of this face gives 1.62 J/m², as the mean of its two sides."]}, "run_times": {"this_property": ["The learned potential PET-OMat, first guess at the structure, which DFT may not use (18 atoms): 9 s on 4 vCPUs (Intel Xeon).", "The learned potential PET-OMat, screening and relaxations of candidate slabs, 4 runs (at most 112 atoms): from 67 s (1 face) to 5.2 min (12 faces) on 16 vCPUs (AMD EPYC), summing to 9.0 min.", "r²SCAN relaxation in a fixed cell, 6 runs (cell with vacuum): from 26 s (36 atoms, 25 k-points, 4 steps) to 8.4 min (108 atoms, 12 k-points, 6 steps) on 16 vCPUs, summing to 19 min.", "r²SCAN single point, 12 runs: from 14 s (18 atoms, 588 k-points) to 6.6 min (108 atoms, 24 k-points, cell with vacuum) on 16 vCPUs (AMD EPYC), summing to 24 min.", "Together these used 14 vCPU-hours.", "These runs were for 6 cuts of its faces together."]}}